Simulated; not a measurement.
{"material": "Ir(111) on AlN(11−20) (wurtzite structure)", "family": "metal films on covalent crystals", "design": {"metal": "Ir(111)", "substrate": "AlN(11-20)"}, "interface": "Ir(111) on AlN(11−20) (wurtzite structure)", "metal_structure": "fcc", "model": "A clean film on a clean face, at 0 K. It is strained to a common cell with at least six of its atoms to a layer, and never to a smaller one or a multiple of that, even where the two lattices match, so it usually meets the face at many different sites. The work of adhesion is the work to part them, or twice the metal's surface energy if that is less. The contact angle follows from it by the Young–Dupré equation.", "method": "r²SCAN+rVV10 with PAW at 450 eV, in the DFT code. The learned potential PET-MAD searched for the face's reconstruction and the film's placing, and DFT relaxed the lowest that it found, with the ceramic's lower half held and the film's outer layers rigid. There is no dipole correction. Each material's crystal and surface energy, and an insulator's band edges, were calculated once beforehand, and aren't among this design's timed runs.", "check_against_measurements": {"summary": "This method failed its check. The work of adhesion was compared with published wetting, mostly read at second hand. Nearly all is of liquid drops, whose works were divided by 0.78, the median ratio of the liquids' measured tensions to the calculated surface energies. On 27 pairs, changes were 0.65 J/m² off, where 0.45 was allowed and predicting none gives 0.61, and the values were 0.7 J/m² too high on average, perhaps because the measured faces were oxidised. Changes of metal on one crystal were 0.44 off, against 0.70, and changes of crystal 0.92, against 0.36. The angle was not scored, and the height and the barrier are unchecked. Only six of the listed crystals were compared, and no film of Sb, Bi or a compound.", "properties": {}}, "work_of_adhesion_J_per_m2": 2.29, "work_to_part_J_per_m2": 2.29, "work_to_part_before_sides_relax_J_per_m2": 3.16, "work_to_part_by_PET_MAD_J_per_m2": 1.76, "given_back_as_sides_relax_J_per_m2": {"film": 0.4, "ceramic": 0.47}, "contact_angle_degrees": 102, "metal_surface_energy_J_per_m2": 2.91, "ceramic_surface_energy_mean_of_both_faces_J_per_m2": 2.71, "first_layer_above_highest_ceramic_atom_angstrom": 2.15, "first_layer_to_nearest_ceramic_atom": {"Ir–Al": {"least_angstrom": 2.41, "mean_angstrom": 2.68, "film_atoms": 13, "film_atoms_near_the_least": 9, "near_means_within_angstrom": 0.35}, "Ir–N": {"least_angstrom": 2.13, "mean_angstrom": 2.65, "film_atoms": 13, "film_atoms_near_the_least": 6, "near_means_within_angstrom": 0.35}}, "in_the_top_angstrom_of_a_cell_of_the_bare_face": "2 N and 2 Al", "area_angstrom2": 80.2, "film_principal_strains": [0.0217, -0.0518], "angle_as_laid_between_film_shortest_in_plane_bond_and_face_shortest_repeat_degrees": 8.8, "k_mesh": [4, 3, 1], "electron_barrier_with_HSE06_edges_eV": 3.23, "ceramic_HSE06_gap_on_its_mesh_eV": 5.63, "barrier_range_over_the_middle_atoms_eV": 0.15, "barrier_definition": "The bulk's HSE06 conduction edge, lined up on the electrostatic potential at the slab's middle atoms, less the slab's r²SCAN+rVV10 Fermi level. The range is the span of those atoms' line-ups. That span is between single sites of a thin, relaxed slab, and isn't the mean's error. In 173 test designs the innermost atoms alone moved the mean by at most about 0.25 eV.", "bulk_HSE06_and_r2SCAN_edges_seconds_on_16_CPUs": 20, "structure_relaxed_by_PET_MAD": {"cell_angstrom": [[-5.374, 4.973, 0.0], [-5.374, -9.945, 0.0], [0.0, 0.0, 27.629]], "elements": ["Al", "Al", "Al", "Al", "Al", "Al", "N", "N", "N", "N", "N", "N", "Al", "Al", "Al", "N", "N", "N", "Al", "Al", "Al", "N", "N", "N", "Al", "Al", "Al", "N", "N", "N", "Al", "Al", "Al", "N", "N", "N", "Al", "Al", "Al", "Al", "Al", "Al", "N", "N", "N", "N", "N", "N", "Al", "Al", "Al", "Al", "Al", "Al", "N", "N", "N", "N", "N", "N", "Al", "Al", "Al", "N", "N", "N", "Al", "Al", "Al", "N", "N", "N", "Ir", "Ir", "Ir", "Ir", "Ir", "Ir", "Ir", "Ir", "Ir", "Ir", "Ir", "Ir", "Ir", "Ir", "Ir", "Ir", "Ir", "Ir", "Ir", "Ir", "Ir", "Ir", "Ir", "Ir", "Ir", "Ir", "Ir", "Ir", "Ir", "Ir", "Ir", "Ir", "Ir", "Ir", "Ir", "Ir", "Ir", "Ir", "Ir", "Ir", "Ir", "Ir", "Ir", "Ir", "Ir", "Ir", "Ir", "Ir", "Ir", "Ir", "Ir", "Ir"], "positions_angstrom": [[-6.111, -5.057, 5.665], [-0.736, -0.084, 5.665], [-6.111, -0.084, 5.665], [-4.64, -7.544, 5.665], [-4.64, 2.401, 5.665], [-4.64, -2.572, 5.665], [-6.269, -1.848, 5.5], [-6.269, -6.821, 5.5], [-6.269, 3.124, 5.5], [-9.856, -4.335, 5.5], [-4.481, 0.638, 5.5], [-4.481, -4.335, 5.5], [-8.949, -4.956, 6.987], [-3.575, 0.017, 6.987], [-3.575, -4.956, 6.987], [-8.956, -1.881, 7.018], [-3.582, 3.092, 7.018], [-3.582, -1.881, 7.018], [-7.175, -2.469, 6.987], [-7.175, -7.442, 6.987], [-1.8, -2.469, 6.987], [-7.168, -4.367, 7.019], [-1.794, 0.606, 7.019], [-7.168, 0.606, 7.019], [-6.27, -4.969, 8.59], [-0.896, 0.004, 8.59], [-6.27, 0.004, 8.59], [-6.27, -1.894, 8.59], [-6.27, -6.867, 8.59], [-6.27, 3.078, 8.59], [-4.479, -7.456, 8.59], [-4.479, 2.49, 8.59], [-4.479, -2.483, 8.59], [-9.853, -4.38, 8.59], [-4.479, 0.592, 8.59], [-4.479, -4.38, 8.59], [-8.958, -4.96, 10.13], [-3.573, -0.003, 10.122], [-3.585, -4.975, 10.143], [-7.167, -2.497, 10.132], [-7.165, -7.447, 10.137], [-1.796, -2.493, 10.122], [-8.962, -1.894, 10.16], [-3.582, 3.088, 10.145], [-3.58, -1.906, 10.145], [-7.157, -4.392, 10.164], [-1.796, 0.6, 10.134], [-7.168, 0.583, 10.136], [-6.265, -4.977, 11.751], [-0.91, -0.009, 11.682], [-6.224, -0.042, 11.645], [-4.488, -7.434, 11.742], [-4.522, 2.496, 11.676], [-4.458, -2.508, 11.717], [-6.22, -1.919, 11.662], [-6.278, -6.856, 11.729], [-6.277, 3.082, 11.668], [-9.91, -4.331, 11.648], [-4.483, 0.618, 11.653], [-4.468, -4.396, 11.742], [-8.997, -4.897, 13.123], [-3.614, 0.021, 13.18], [-3.529, -5.01, 13.24], [-8.85, -1.883, 13.229], [-3.649, 3.185, 13.165], [-3.498, -1.838, 13.163], [-7.088, -2.492, 13.201], [-7.274, -7.464, 13.181], [-1.778, -2.522, 13.186], [-7.248, -4.344, 13.212], [-1.841, 0.609, 13.169], [-7.107, 0.55, 13.156], [-12.236, -4.894, 15.183], [-15.086, -1.189, 15.158], [-12.651, -2.24, 15.608], [-14.362, -6.471, 15.28], [-11.835, -7.53, 15.564], [-14.794, -3.793, 15.532], [-13.942, -9.064, 15.594], [-16.913, -5.161, 14.91], [-15.995, -10.617, 15.553], [-13.555, -11.768, 15.426], [-16.427, -7.882, 15.545], [-15.576, -13.334, 15.503], [-18.384, -9.517, 15.373], [-13.245, -3.642, 17.745], [-10.75, -4.812, 17.618], [-13.67, -0.932, 17.687], [-15.305, -5.188, 17.679], [-12.831, -6.286, 17.661], [-15.712, -2.484, 17.768], [-14.901, -7.817, 17.752], [-12.394, -8.99, 17.751], [-16.96, -9.367, 17.73], [-14.473, -10.515, 17.747], [-17.396, -6.666, 17.672], [-16.536, -12.068, 17.769], [-14.055, -13.222, 17.694], [-14.187, -2.389, 19.915], [-11.707, -3.536, 19.915], [-9.226, -4.684, 19.915], [-16.254, -3.919, 19.915], [-13.774, -5.066, 19.915], [-11.293, -6.214, 19.915], [-15.841, -6.596, 19.915], [-13.36, -7.744, 19.915], [-17.908, -8.126, 19.915], [-15.427, -9.274, 19.915], [-12.947, -10.421, 19.915], [-17.494, -10.804, 19.915], [-15.014, -11.951, 19.915], [-12.258, -4.939, 22.129], [-15.152, -1.114, 22.129], [-12.671, -2.261, 22.129], [-14.325, -6.469, 22.129], [-11.844, -7.616, 22.129], [-14.738, -3.791, 22.129], [-13.912, -9.146, 22.129], [-16.806, -5.321, 22.129], [-15.979, -10.676, 22.129], [-13.498, -11.824, 22.129], [-16.392, -7.999, 22.129], [-15.565, -13.354, 22.129], [-18.459, -9.529, 22.129]]}, "structure_relaxed_by_DFT": {"cell_angstrom": [[-5.374, 4.973, 0.0], [-5.374, -9.945, 0.0], [0.0, 0.0, 27.629]], "elements": ["Al", "Al", "Al", "Al", "Al", "Al", "N", "N", "N", "N", "N", "N", "Al", "Al", "Al", "N", "N", "N", "Al", "Al", "Al", "N", "N", "N", "Al", "Al", "Al", "N", "N", "N", "Al", "Al", "Al", "N", "N", "N", "Al", "Al", "Al", "Al", "Al", "Al", "N", "N", "N", "N", "N", "N", "Al", "Al", "Al", "Al", "Al", "Al", "N", "N", "N", "N", "N", "N", "Al", "Al", "Al", "N", "N", "N", "Al", "Al", "Al", "N", "N", "N", "Ir", "Ir", "Ir", "Ir", "Ir", "Ir", "Ir", "Ir", "Ir", "Ir", "Ir", "Ir", "Ir", "Ir", "Ir", "Ir", "Ir", "Ir", "Ir", "Ir", "Ir", "Ir", "Ir", "Ir", "Ir", "Ir", "Ir", "Ir", "Ir", "Ir", "Ir", "Ir", "Ir", "Ir", "Ir", "Ir", "Ir", "Ir", "Ir", "Ir", "Ir", "Ir", "Ir", "Ir", "Ir", "Ir", "Ir", "Ir", "Ir", "Ir", "Ir", "Ir"], "positions_angstrom": [[-6.111, -5.057, 5.665], [-0.736, -0.084, 5.665], [-6.111, -0.084, 5.665], [-4.64, -7.544, 5.665], [-4.64, 2.401, 5.665], [-4.64, -2.572, 5.665], [-6.269, -1.848, 5.5], [-6.269, -6.821, 5.5], [-6.269, 3.124, 5.5], [-9.856, -4.335, 5.5], [-4.481, 0.638, 5.5], [-4.481, -4.335, 5.5], [-8.949, -4.956, 6.987], [-3.575, 0.017, 6.987], [-3.575, -4.956, 6.987], [-8.956, -1.881, 7.018], [-3.582, 3.092, 7.018], [-3.582, -1.881, 7.018], [-7.175, -2.469, 6.987], [-7.175, -7.442, 6.987], [-1.8, -2.469, 6.987], [-7.168, -4.367, 7.019], [-1.794, 0.606, 7.019], [-7.168, 0.606, 7.019], [-6.27, -4.969, 8.59], [-0.896, 0.004, 8.59], [-6.27, 0.004, 8.59], [-6.27, -1.894, 8.59], [-6.27, -6.867, 8.59], [-6.27, 3.078, 8.59], [-4.479, -7.456, 8.59], [-4.479, 2.49, 8.59], [-4.479, -2.483, 8.59], [-9.853, -4.38, 8.59], [-4.479, 0.592, 8.59], [-4.479, -4.38, 8.59], [-8.96, -4.961, 10.132], [-3.574, -0.001, 10.121], [-3.587, -4.977, 10.14], [-7.165, -2.498, 10.132], [-7.164, -7.448, 10.137], [-1.798, -2.492, 10.119], [-8.96, -1.896, 10.156], [-3.582, 3.089, 10.141], [-3.579, -1.902, 10.138], [-7.16, -4.391, 10.158], [-1.798, 0.601, 10.129], [-7.173, 0.584, 10.132], [-6.272, -4.979, 11.743], [-0.917, -0.007, 11.684], [-6.227, -0.041, 11.637], [-4.483, -7.438, 11.737], [-4.527, 2.5, 11.674], [-4.454, -2.501, 11.709], [-6.214, -1.916, 11.65], [-6.274, -6.857, 11.717], [-6.284, 3.084, 11.658], [-9.914, -4.334, 11.643], [-4.489, 0.621, 11.641], [-4.473, -4.391, 11.725], [-9.019, -4.894, 13.135], [-3.623, 0.038, 13.176], [-3.537, -5.007, 13.222], [-8.81, -1.873, 13.194], [-3.66, 3.2, 13.156], [-3.495, -1.816, 13.147], [-7.052, -2.497, 13.203], [-7.278, -7.459, 13.175], [-1.779, -2.516, 13.179], [-7.271, -4.34, 13.181], [-1.851, 0.614, 13.161], [-7.102, 0.553, 13.152], [-12.28, -4.841, 15.237], [-15.106, -1.148, 15.222], [-12.643, -2.196, 15.565], [-14.364, -6.456, 15.287], [-11.852, -7.513, 15.516], [-14.792, -3.75, 15.462], [-13.941, -9.053, 15.533], [-16.905, -5.16, 14.908], [-16.001, -10.592, 15.477], [-13.571, -11.734, 15.384], [-16.423, -7.873, 15.469], [-15.582, -13.301, 15.43], [-18.402, -9.47, 15.353], [-13.242, -3.622, 17.662], [-10.738, -4.79, 17.543], [-13.651, -0.914, 17.632], [-15.302, -5.16, 17.605], [-12.826, -6.263, 17.592], [-15.7, -2.468, 17.686], [-14.895, -7.799, 17.68], [-12.393, -8.958, 17.678], [-16.95, -9.339, 17.654], [-14.463, -10.492, 17.67], [-17.38, -6.645, 17.596], [-16.515, -12.049, 17.693], [-14.053, -13.194, 17.61], [-14.17, -2.374, 19.851], [-11.69, -3.522, 19.851], [-9.209, -4.669, 19.851], [-16.238, -3.904, 19.851], [-13.757, -5.052, 19.851], [-11.276, -6.199, 19.851], [-15.824, -6.582, 19.851], [-13.344, -7.729, 19.851], [-17.891, -8.112, 19.851], [-15.411, -9.259, 19.851], [-12.93, -10.407, 19.851], [-17.478, -10.789, 19.851], [-14.997, -11.937, 19.851], [-12.241, -4.924, 22.064], [-15.135, -1.099, 22.064], [-12.654, -2.246, 22.064], [-14.308, -6.454, 22.064], [-11.828, -7.602, 22.064], [-14.722, -3.777, 22.064], [-13.895, -9.132, 22.064], [-16.789, -5.307, 22.064], [-15.962, -10.662, 22.064], [-13.481, -11.809, 22.064], [-16.375, -7.984, 22.064], [-15.548, -13.339, 22.064], [-18.442, -9.514, 22.064]]}, "run_times": ["search of a film's placings with PET-MAD (124 atoms): 68 s on 16 vCPUs (Intel Xeon).", "r²SCAN+rVV10 relaxation of a slab, 5 runs (52 to 124 atoms): 65 to 447 s each on 16 vCPUs (AMD EPYC, Intel Xeon).", "r²SCAN+rVV10 levels of a slab (124 atoms): 79 s on 16 vCPUs (AMD EPYC)."]}